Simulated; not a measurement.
{"formula": "TiTa2O6", "space_group": "P4_2/mnm", "property": "dielectric response", "method": {"name": "r²SCAN+U (U = 1.4 eV on Ti) finite displacements for the vibrations and the Born charges, by forces and Berry phases, and HSE06 perturbation theory for the electronic permittivity, at 0 K, in its magnetic order and averaged over that order's domains", "program": "dft", "known_error": "In our tests of this method on magnetic insulators in which HSE06 gave a value, most of them with a U, the electronic permittivity was typically 5% from the measured one (12 crystals, whose mean errors reached 10%), and the static one typically 7% (15, many measured at room temperature, whose mean errors reached 21%)."}, "notes": ["Perturbation theory here doesn't take r²SCAN with spin, so the electronic permittivity is HSE06's, on the same structure.", "The indices and the reflectance, at normal incidence, hold well below the gap and above the vibrations, and the polarisability is by Clausius and Mossotti's relation. A single permittivity is a mean over directions, and the single index and the reflectance follow from the mean electronic permittivity. The principal indices are listed lowest first, and the birefringence is their spread.", "Tensors have x along a and y in the plane of a and b, and a Born tensor is that of the atom at its site's listed position, with a row for each direction of the field. An element's sites are numbered in the structure's order.", "The listed frequencies are harmonic, at Γ and transverse, with each degenerate set given once. Stability away from Γ wasn't calculated.", "The values leave out spin–orbit coupling.", "The remaining notes are on the crystal's structure and ground state.", "r²SCAN+U can choose the wrong magnetic order, or give one to a crystal that really has none.", "A U can give moments to a compound with one d electron that really has none, as it does the metal SrVO₃, and VO₂, whose ions really pair."], "caution": "Some of these results are doubtful; see the notes after them.", "values": {"static_permittivity": 33.6, "electronic_permittivity": 7.93, "ionic_permittivity": 25.7, "refractive_index": 2.82, "principal_refractive_indices": [2.545, 2.545, 3.293], "birefringence": 0.748, "reflectance_below_the_gap": 0.227, "electronic_polarisability_Å3_per_formula_unit": 17.7, "static_permittivity_tensor": [[27.3, 0, 0], [0, 27.3, 0], [0, 0, 46.4]], "electronic_permittivity_tensor": [[6.48, 0, 0], [0, 6.48, 0], [0, 0, 10.8]], "born_charges_e": [{"site": "Ti", "mean": 1.04, "tensor": [[2.05, 1.14, 0], [1.14, 2.05, 0], [0, 0, -0.97]]}, {"site": "Ta", "mean": 8.09, "tensor": [[7.3, 0.93, 0], [0.93, 7.3, 0], [0, 0, 9.67]]}, {"site": "O1", "mean": -3.02, "tensor": [[-2.22, -0.89, 0], [-0.89, -2.22, 0], [0, 0, -4.62]]}, {"site": "O2", "mean": -2.8, "tensor": [[-3.05, -1.81, 0.99], [-1.81, -3.05, 0.99], [-0.53, -0.53, -2.28]]}], "infrared_active_frequencies_cm-1": [149, 212, 215, 263, 282, 297, 301, 429, 489, 514, 588, 793], "permittivity_that_each_adds": [0.01, 7.84, 7.68, 2.78, 0.05, 0.01, 3.94, 0.01, 1.43, 0.16, 1.73, 0.07], "other_optical_frequencies_cm-1": [51, 117, 133, 192, 202, 205, 211, 228, 229, 232, 311, 390, 398, 410, 420, 427, 437, 453, 558, 571, 617, 633, 637, 648, 819], "highest_polar_longitudinal_frequency_cm-1": 805}, "structure": {"cell": {"a": 4.814, "c": 9.144}, "sites": [["Ti", "2a", 0, 0, 0], ["Ta", "4e", 0, 0, 0.3292], ["O", "4f", 0.3139, 0.3139, 0], ["O", "8j", 0.2924, 0.2924, 0.3227]], "relaxed_in": "r²SCAN+U (U = 1.4 eV on Ti)", "starting_structure": "a calculated one from the Alexandria database"}, "ground_state": {"method": "r²SCAN+U", "program": "dft", "energy_above_hull_meV_per_atom": 18, "magnetic_order": "antiferromagnetic"}, "notes_on_the_results": {"notes": ["Of the 25.7 that the ions add to the mean permittivity, 7.84 comes from the vibration at 212 cm⁻¹ (kinetic energy 43% O, 30% Ta and 27% Ti), 7.68 from that at 215 cm⁻¹ (51% Ti, 25% Ta and 23% O) and 3.94 from that at 301 cm⁻¹ (59% O and 38% Ti). The polar vibrations' mean frequency, weighted by what each adds and taken over inverse squares, is 243 cm⁻¹.", "The lowest optical vibration's kinetic energy is 98% Ta, and the highest one's 99% O.", "Where the gap without exact exchange is narrow or closed, as it is here, HSE06's electronic permittivity can be far off.", "The structure's symmetry forbids piezoelectricity.", "For comparison, the crystal was relaxed again and calculated wholly in PBEsol, with a U of 4 eV on Ti. Its volume there is 0.6% larger. That gives a mean electronic permittivity of 7.08 and a static one of 29.7, with the lowest vibration at 46 cm⁻¹. That relaxation, and any run in PBEsol with phonons or Berry phases, count in this record's times, but not in its values."]}, "run_times": {"this_property": ["r²SCAN+U finite-difference Γ-point phonons with their ground state (36 atoms, 90 k-points, spin-polarised): 3.5 h on 16 vCPUs (AMD EPYC).", "r²SCAN+U single point with Berry-phase polarisation, 31 runs (36 atoms, 128 k-points, spin-polarised): 3.6 to 15 min each on 16 vCPUs, summing to 3.6 h.", "HSE06 single point (36 atoms, 24 k-points, spin-polarised): 14 min on 16 vCPUs (AMD EPYC).", "HSE06 DFPT permittivity and Born charges with their ground state (36 atoms, 24 k-points, spin-polarised): 1.8 h on 32 vCPUs (AMD EPYC).", "PBEsol+U single point, 2 runs (36 atoms, 24 k-points, spin-polarised): 29 to 32 s each on 4 vCPUs (AMD EPYC).", "PBEsol+U single point, 2 runs (36 atoms, spin-polarised): 23 s (96 k-points) and 23 s (90 k-points) on 16 vCPUs (AMD EPYC).", "PBEsol+U search for the lowest filling of the orbitals (36 atoms, 12 k-points, spin-polarised, light settings): 3.3 min on 4 vCPUs (AMD EPYC).", "PBEsol+U relaxation (36 atoms, 54 k-points, spin-polarised, 6 steps): 55 s on 16 vCPUs (AMD EPYC).", "PBEsol+U single point with band energies, 2 runs (36 atoms, 90 k-points, spin-polarised): 39 s (bands at 18 k-points) and 1.7 min (bands at 91 k-points) on 16 vCPUs (AMD EPYC).", "PBEsol+U DFPT Γ-point phonons, permittivity and Born charges with their ground state (36 atoms, 60 k-points, 240-point k-mesh for the field's response in a reduced basis, spin-polarised): 84 min on 32 vCPUs (AMD EPYC).", "Together these used 221 vCPU-hours."]}}